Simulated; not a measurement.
{"formula": "Be(NH3)2Cl2", "space_group": "P2_1/c", "property": "refractive index and optical absorption", "method": {"name": "r²SCAN+rVV10 by independent particles, moved to HSE06's gap, without excitons, local fields, phonons or spin–orbit coupling", "program": "dft", "known_error": "In our tests on three crystals of molecules or rare-gas atoms the refractive index was 6 to 9% too high, partly because their relaxed cells are denser than the measured ones."}, "notes": ["The onsets rest on HSE06's gap, which is too narrow in such crystals, and leave out excitons, which lower a real edge and so take back much of that error, or reverse it. In our two tests, that gap lay 0.3 and 0.4 eV above the measured edge of absorption.", "The remaining notes are on the crystal's structure and ground state.", "In a crystal of molecules, the gap in r²SCAN+rVV10 was typically 35 to 45% narrower than by G₀W₀ in our tests."], "values": {"refractive_index_at_long_wavelengths": 1.59, "electronic_permittivity": 2.54, "refractive_index_at_589_nm": 1.61, "birefringence_at_long_wavelengths": 0.005, "birefringence_at_589_nm": 0.005, "abbe_number": 58, "onset_of_direct_absorption_at_1_per_μm_eV": 6.91, "onset_above_band_gap_eV": 0.04, "onset_of_direct_absorption_at_10_per_μm_eV": 7.67, "direct_absorption_at_589_nm_per_μm": 0, "efficiency_of_an_ideal_solar_cell_0.5_μm_thick_by_direct_absorption_percent": 0.0}, "structure": {"cell": {"a": 6.541, "b": 11.492, "c": 8.365, "beta": 129.09}, "sites": [["Be", "4e", 0.2335, 0.1326, 0.4575], ["N", "4e", 0.0408, 0.0404, 0.2514], ["N", "4e", 0.4606, 0.2032, 0.453], ["H", "4e", 0.06, 0.5851, 0.3842], ["H", "4e", 0.0976, 0.5001, 0.2474], ["H", "4e", 0.1427, 0.5228, 0.7426], ["H", "4e", 0.3829, 0.7326, 0.9041], ["H", "4e", 0.3844, 0.2266, 0.8571], ["H", "4e", 0.4619, 0.651, 0.0959], ["Cl", "4e", 0.0071, 0.7494, 0.5555], ["Cl", "4e", 0.4347, 0.0379, 0.7249]], "relaxed_in": "r²SCAN+rVV10", "starting_structure": "a calculated one from the Open Quantum Materials Database"}, "ground_state": {"method": "r²SCAN+rVV10", "program": "dft", "energy_above_hull_meV_per_atom": 0, "magnetic_order": "none"}, "notes_on_the_results": {"notes": ["Every transition is moved up by 0.91 eV, which makes the least direct gap 6.87 eV, as in HSE06. That is also its band gap.", "The transition across r²SCAN+rVV10's least direct gap, at Γ, is allowed: its Kane energy 2|p|²/m is 4.04 eV, as a mean over polarisations. That is summed over the 3 transitions within about 0.03 eV of the lowest.", "Some polarisation reaches 1 per μm at 6.88 eV, and at 7.06 eV all of them do, a spread of 0.17 eV. The first polarisation lies at 55° from a and the last at 11° from c, 85° apart.", "Up to 14 eV, the mean ε₂, smoothed by 0.1 eV, has a peak of 3.5 at 10.7 eV."]}, "run_times": {"this_property": ["HSE06 single point with band energies (44 atoms, 12 k-points, bands at 6 k-points): 24 s on 16 vCPUs (Intel Xeon).", "r²SCAN+rVV10 single point with independent-particle optics (44 atoms, 40 k-points, 185 bands, k·p interpolation between the k-points): 53 s on 16 vCPUs (Intel Xeon).", "r²SCAN+rVV10 single point with independent-particle optics (44 atoms, 40 k-points, 1 k-point for the optics, 81 empty bands): 22 s on 16 vCPUs (Intel Xeon).", "Together these used 26 vCPU-minutes."]}}